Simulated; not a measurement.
{"formula": "CsHg2MnI8", "space_group": "P-1", "property": "orbital make-up of the electronic states", "method": {"name": "r²SCAN+U+rVV10 (U = 1.7 eV on Mn), with Löwdin's projections of the states", "program": "our DFT code", "known_error": "In our tests on eleven compounds of Cr to Ni, VASP's U, which acts on other orbitals than our DFT code's, gave the d states 1 to 9 points more of the valence edge, in one made the lowest empty state another band's, and moved the d states' centre up by up to 0.4 eV and the anion's p down by up to 0.6 in the five where those were compared, while another choice of orbitals often changes a share by 10 to 60% of itself."}, "notes": ["Our DFT code projects the states on free atoms' orbitals, made orthogonal by Löwdin's method, and our own script averages over energy, so counts and shares are approximate.", "A shell's centre is the mean energy of the middle 80% of its filled states, over all its element's atoms, and its marks are the means around their 10% and 90% points. Its count includes its share of the bonds, so a formally empty shell has one too.", "Energies are from the Fermi level, and states are counted down to −12 eV, or −17 for Cs 5p, Hg 5d and I 5p. A shell may have gaps between its marks, so its centre is a mean and needn't be a level. Weight in a distant band can pull a mark far out, and the centre too.", "The U lowers the filled states of the shell that it acts on and raises the empty ones, so these figures depend on its size.", "Densities of states are of both spins, and are converged to about 5%, except beside narrow peaks and in dips. Those at the Fermi level are averaged over about 0.1 eV, so beside a steep edge they take in its tail.", "The empty d shell of Cs isn't projected on, though those of Ca, Sr and Ba are. So the other atoms' figures take in part of that weight, and can read up to about a fifth higher than they would beside one of those three.", "The rest of the states lies in shells that aren't named, such as most elements' outer s, or in no orbital, as between the atoms. Most metals' empty p shells aren't projected on, so their neighbours' counts and shares take in part of that weight.", "These states are calculated without spin–orbit coupling, which would split Cs 5p, Hg 5d and I 5p.", "The remaining notes are on the crystal's structure and ground state.", "The crystal's structure is within 0.1 Å of space group C2/m.", "r²SCAN+U+rVV10 can choose the wrong magnetic order, or give one to a crystal that really has none."], "caution": "The crystal's structure or ground state is in some doubt; see the notes after the results.", "values": {"filled_shells": {"Cs 5p": {"electrons_per_atom": 6.0, "centre_eV": -7.56, "lower_mark_eV": -7.6, "upper_mark_eV": -7.5}, "Hg 5d": {"electrons_per_atom": 10.0, "centre_eV": -6.33, "lower_mark_eV": -6.5, "upper_mark_eV": -5.6}, "Mn 3d": {"electrons_per_atom": 5.3, "centre_eV": -4.01, "lower_mark_eV": -4.5, "upper_mark_eV": -1.9}, "I 5p": {"electrons_per_atom": 5.4, "centre_eV": -1.59, "lower_mark_eV": -3.8, "upper_mark_eV": -0.4}}, "states_at_the_fermi_level_per_eV_per_atom": 0.55, "mean_states_per_eV_per_atom_in_ranges_from_the_fermi_level": {"−1.5 to 0 eV": 1.31, "−0.3 to 0 eV": 0.72, "0 to 0.3 eV": 0.28, "0 to 1.5 eV": 0.056}, "shares_at_the_fermi_level_percent": {"I 5p": 91, "Mn 3d": 7, "Hg 5d": 1, "the rest": 1}, "states_at_the_fermi_level_per_eV_per_atom_of_its_element": {"Hg 5d": 0.037, "Mn 3d": 0.44, "I 5p": 0.75}}, "structure": {"cell": {"a": 7.239, "b": 7.245, "c": 10.423, "alpha": 80.48, "beta": 80.77, "gamma": 65.95}, "sites": [["Cs", "1a", 0, 0, 0], ["Hg", "2i", 0.3674, 0.3693, 0.2987], ["Mn", "1b", 0, 0, 0.5], ["I", "2i", 0.1996, 0.7037, 0.6998], ["I", "2i", 0.2269, 0.226, 0.5395], ["I", "2i", 0.2971, 0.7991, 0.3006], ["I", "2i", 0.3258, 0.3242, 0.0529]], "relaxed_in": "r²SCAN+U+rVV10 (U = 1.7 eV on Mn)", "starting_structure": "a calculated one from the Alexandria database"}, "ground_state": {"method": "r²SCAN+U+rVV10", "program": "our DFT code", "energy_above_hull_meV_per_atom": 76, "magnetic_order": "ferromagnetic", "kind_of_order_is_decided_in_this_method": false}, "notes_on_the_results": {"notes": ["Within 1.5 eV of the Fermi level the density of states, per eV and atom and averaged over about 0.1 eV, is highest (1.76) at −0.55 eV. It stays above half of that from −2.28 to −0.23 eV, which reaches beyond those 1.5 eV. Within 1.5 eV of the Fermi level it is lowest (0.000) at +1.15 eV.", "The remaining notes are on the crystal's structure and ground state.", "The magnetic order is undecided, since the lowest states are too close to rank with confidence.", "The electrons with a U may settle in several states, and this is the lowest that a search found in this cell.", "The ground state's Fermi level lies about 0.3 eV below a gap of about 1.6 eV, with 1 hole between them for every 12 atoms.", "The crystal comes out as a metal with its U, which suits insulators: a U favours moments, and an order of charges or orbitals that would open a gap can be missed."]}, "run_times": {"this_property": ["Our DFT code, r²SCAN+U+rVV10 single point with density of states (12 atoms, 144 k-points, 700-point k-mesh for the density of states, spin-polarised): 8.3 min on 16 vCPUs (Intel Xeon)."]}}